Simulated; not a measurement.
{"subject": "Diffusion of one Co adatom at a close-packed step of Mo(110)", "series": ["Adatoms at a close-packed step of Mo(110), in which the adatom changes", "Co adatoms at a close-packed step of metals' bcc (110) faces, in which the substrate's metal changes"], "substrate": "The cell has Mo₈₀ and one adatom, in 10.89 × 11.76 Å at 90°, and is 24.7 Å high. It was cut from the bcc crystal (a = 3.143 Å in r²SCAN+rVV10), with close-packed rows along x, and its lowest 40 atoms are held. The slab is the vicinal (5 4 1) face, whose straight steps have no kinks and lie only four or five rows apart. The clean slab was relaxed in each semilocal method, also from one random shake, which found nothing lower by over 0.02 eV. No other reconstruction was tried, whatever the real face does.", "method": {"r²SCAN+rVV10": "Plane-wave PAW in the DFT code, with a cutoff of 510 eV (the middle of a smooth one), 3 × 3 k-points centred on Γ, Gaussian smearing of 0.15 eV extrapolated to zero, and a dipole correction. Spin is collinear, with a free moment. Each site and saddle is converged to 0.03 eV/Å on DFT's own forces, and each saddle's DFT curvature along its path is negative or nearly zero, unless a doubt says otherwise. Forces had an SCF tolerance of 1e-6 eV an atom, which is looser than the default. Each energy had the default, and the program's search for lower electronic states. In a magnetic slab that search keeps the order of the slab's moments.", "PBEsol": "Converged in the same way at its own lattice constant (-0.4%), with a cutoff of 420 eV. Its points began at r²SCAN+rVV10's, and it had no search of its own for other sites or paths.", "RPBE": "Converged in the same way at its own lattice constant (+1.0%), with a cutoff of 420 eV. r²SCAN+rVV10's points didn't give its barriers, so it had a search of its own, from those paths.", "search": "The learned potential PET-OMat-S v1.0.0, corrected to this case's 52 r²SCAN+rVV10 points, proposed the structures. From 25 unlike places it found 4 sites and traced 5 paths between sites, and 2 exchanges with one surface atom, of which DFT followed the lowest if it came within about 0.6 eV of the hops. Every energy here is DFT's, but which sites a saddle joins, and the stability of each point in other directions, rest on that corrected potential.", "left_out": "The energies have no zero-point or thermal part, and no spin–orbit coupling. The cell is neutral, and the surface has no defects but those named."}, "known_errors": ["Against 5 measured barriers along steps, r²SCAN+rVV10's median error is 35% (0.27 eV), and against 10 measured Ehrlich–Schwoebel barriers it is 0.15 eV (120% of their mean size), with 0.68 eV the worst. PBEsol's are 39% and 136%, and RPBE's 30% and 98%. Always guessing the median measured value would err by 18% and 0.05 eV (44%), so both miss our marks. It was noticed afterwards that one measured descent probably counts from a trap at the step's brink. Counted so, r²SCAN+rVV10's median error falls to 0.10 eV (85%), which still misses. Real steps have kinks, at which descent can be easier. On flat faces, mostly of metals, r²SCAN+rVV10's barriers have a median error of 26% against 87 measurements, which misses our mark of 20%.", "Against 26 measured adsorption energies of metal atoms, nearly all on metals, r²SCAN+rVV10's median error is 26% (0.53 eV; always guessing the measured median gives 15%), and it binds too strongly in 21. That misses our mark of 10%.", "A harder search from other starts, begun on another potential, was made for 7 random cases of this sort (1 slower one had not ended, and may do worse). It changed none of 27 barriers by over 0.03 eV, and 1 more had a value in only one of the searches. Rearranged structures are only met by chance, and it met one over 0.1 eV below the usual search's lowest in none of those cases.", "In 4 random cases at steps, one more layer with a finer k-mesh and more vacuum changed barriers by a mean of 0.02 eV (4% of their mean size) and at most 0.05 eV, and adsorption energies by a mean of 0.01 eV (1% or less of their mean size) and at most 0.01 eV. It changed one case's Ehrlich–Schwoebel barriers by more, from +0.09 to -0.06 eV by a hop, and from -0.07 to -0.16 by exchange. Wider terraces weren't tried. "], "meanings": "An adsorption energy is from the clean slab and the free atom, and is negative where the atom binds. The terrace's hop runs along the step, between the first and second rows behind the edge's own. A barrier for descending counts from the lowest site at the brink, or from the terrace's if the brink has none. An Ehrlich–Schwoebel barrier is the descent's saddle less that of the terrace's hop. In an exchange the adatom takes the place of an atom of the edge, and pushes it out to the step's foot. Exchange on the terrace and along the foot isn't covered, though on some (100) faces it is the terrace's easier move.", "doubts": ["Some of these results are doubtful; see the notes after them."], "energies_eV": {"barrier for hopping on the terrace": {"r²SCAN+rVV10": 0.408, "PBEsol": 0.567, "RPBE": 0.465}, "barrier for hopping along the step's foot": {"r²SCAN+rVV10": 0.414, "PBEsol": 0.591, "RPBE": 0.481}, "barrier for descending by a hop": {"r²SCAN+rVV10": 0.849, "PBEsol": 1.098, "RPBE": 0.857}, "Ehrlich–Schwoebel barrier, by a hop": {"r²SCAN+rVV10": 0.675, "PBEsol": 0.779, "RPBE": 0.614}, "barrier for descending by exchange": {"r²SCAN+rVV10": 0.913, "PBEsol": 0.875, "RPBE": 0.895}, "Ehrlich–Schwoebel barrier, by exchange": {"r²SCAN+rVV10": 0.739, "PBEsol": 0.556, "RPBE": 0.652}, "energy at the step's foot, from the terrace": {"r²SCAN+rVV10": -0.547, "PBEsol": -0.469, "RPBE": -0.357}, "adsorption energy at the step's foot": {"r²SCAN+rVV10": -4.737, "PBEsol": -5.671, "RPBE": -4.276}}, "agreement_between_methods": ["The barrier for hopping along the step's foot spans 0.177 eV among these 3 methods, or 36% of their mean size.", "The adsorption energy at the step's foot spans 1.395 eV among these 3 methods, or 29% of their mean size.", "Of descent by a hop and descent by exchange, descent by a hop is lower in r²SCAN+rVV10 and RPBE, while descent by exchange is lower in PBEsol.", "They agree on the sign of each energy that more than one of them gives."], "rates_per_second": {"about": "At 25, 100, 250 and 400 °C, for crossing one copy of that saddle from the site that its barrier counts from, by transition-state theory with no tunnelling or recrossing. Every method takes r²SCAN+rVV10's prefactors, which treat the adatom alone, on a held slab, as a quantum harmonic oscillator. The prefactors haven't been checked against measurements, and an error of 0.1 eV in a barrier changes a rate 49-fold at 25 °C and 5.6-fold at 400 °C.", "hopping on the terrace": {"prefactor": "2.6e12, 2.5e12, 2.5e12, 2.5e12 (from vibrations of 1.9, 4.2 and 5.8 THz at the site, and 3.6 and 5.1 THz across the saddle)", "r²SCAN+rVV10": "3.2e5, 7.8e6, 3.0e8, 2.2e9", "PBEsol": "6.7e2, 5.6e4, 8.7e6, 1.4e8", "RPBE": "3.5e4, 1.3e6, 8.4e7, 8.3e8", "fastest_over_slowest": "4.9e2, 1.4e2, 34, 16"}, "hopping along the step's foot": {"prefactor": "2.6e12, 2.6e12, 2.6e12, 2.6e12 (from vibrations of 2.6, 3.9 and 5.5 THz at the site, and 3.9 and 5.6 THz across the saddle)", "r²SCAN+rVV10": "2.6e5, 6.6e6, 2.6e8, 2.0e9", "PBEsol": "2.6e2, 2.7e4, 5.2e6, 9.6e7", "RPBE": "1.9e4, 8.2e5, 6.0e7, 6.4e8", "fastest_over_slowest": "9.8e2, 2.5e2, 51, 21"}, "descending by a hop": {"prefactor": "3.0e12, 3.0e12, 3.0e12, 3.0e12 (from vibrations of 1.9, 4.1 and 5.4 THz at the site, and 2.7 and 5.1 THz across the saddle)", "r²SCAN+rVV10": "1.4e-2, 1.0e1, 2.0e4, 1.3e6", "PBEsol": "8.4e-7, 4.5e-3, 8.0e1, 1.8e4", "RPBE": "9.9e-3, 8.0e0, 1.7e4, 1.2e6", "fastest_over_slowest": "1.6e4, 2.3e3, 2.5e2, 73"}, "descending by exchange": {"prefactor": "2.6e12, 2.5e12, 2.5e12, 2.5e12 (assumed to be that for hopping on the terrace, so these rates may be tenfold off or more)", "r²SCAN+rVV10": "9.4e-4, 1.2e0, 4.0e3, 3.7e5", "PBEsol": "4.1e-3, 3.9e0, 9.4e3, 7.1e5", "RPBE": "1.9e-3, 2.1e0, 6.0e3, 5.0e5", "fastest_over_slowest": "4.4, 3.3, 2.3, 1.9"}}, "sites_and_saddles_in_r²SCAN+rVV10": {"terrace site": {"nearest_neighbours_A": "2 Mo at 2.38, 1 Mo at 2.77, 1 Mo at 2.81", "distance_beyond_the_edge's_row_A": -3.78, "height_over_the_edge's_row_A": 1.87, "most_displaced_atom_of_the_slab": "Mo, by 0.08 Å", "adatom's_Bader_charge_e": -0.28, "adatom's_Hirshfeld_moment_muB": 1.94, "cell's_moment_muB": 0.98, "change_in_the_work_function_eV": -0.17, "atoms_around_the_adatom_A": "Co 0.00 0.00 0.00; Mo -0.89 -1.62 -1.49; Mo 0.93 0.93 -1.98; Mo -1.79 0.90 -1.91; Mo 1.83 -1.57 -1.44; Mo 0.00 -0.78 -3.82"}, "saddle on the terrace": {"energy_over_the_terrace_site_eV": 0.408, "nearest_neighbours_A": "1 Mo at 2.39, 1 Mo at 2.40", "distance_beyond_the_edge's_row_A": -3.77, "height_over_the_edge's_row_A": 2.01, "most_displaced_atom_of_the_slab": "Mo, by 0.08 Å", "adatom's_Bader_charge_e": -0.17, "adatom's_Hirshfeld_moment_muB": 2.02, "cell's_moment_muB": 3.11, "change_in_the_work_function_eV": -0.22, "adatom's_rough_share_of_the_motion_along_the_path": 0.95, "atoms_around_the_adatom_A": "Co 0.00 0.00 0.00; Mo -0.49 0.93 -2.15; Mo 0.51 -1.68 -1.64; Mo -2.22 -1.58 -1.62; Mo 2.24 0.86 -2.07; Mo -3.19 0.90 -2.10; Mo 3.20 -1.62 -1.63"}, "site at the brink": {"energy_over_the_terrace_site_eV": 0.233, "nearest_neighbours_A": "1 Mo at 2.38, 1 Mo at 2.40, 1 Mo at 2.77, 1 Mo at 2.80", "distance_beyond_the_edge's_row_A": -1.21, "height_over_the_edge's_row_A": 1.84, "most_displaced_atom_of_the_slab": "Mo, by 0.08 Å", "adatom's_Bader_charge_e": -0.28, "adatom's_Hirshfeld_moment_muB": 1.96, "cell's_moment_muB": 0.79, "change_in_the_work_function_eV": -0.11, "atoms_around_the_adatom_A": "Co 0.00 0.00 0.00; Mo 0.95 0.97 -1.95; Mo -0.91 -1.57 -1.57; Mo -1.77 0.93 -1.91; Mo 1.83 -1.49 -1.52; Mo -0.03 -0.78 -3.80"}, "saddle of the descent by a hop": {"energy_over_the_terrace_site_eV": 1.083, "nearest_neighbours_A": "2 Mo at 2.42", "distance_beyond_the_edge's_row_A": 0.91, "height_over_the_edge's_row_A": 1.81, "most_displaced_atom_of_the_slab": "Mo, by 0.07 Å", "adatom's_Bader_charge_e": -0.17, "adatom's_Hirshfeld_moment_muB": 1.98, "cell's_moment_muB": 0.34, "change_in_the_work_function_eV": -0.16, "adatom's_rough_share_of_the_motion_along_the_path": 0.98, "atoms_around_the_adatom_A": "Co 0.00 0.00 0.00; Mo -1.38 0.56 -1.91; Mo 1.40 0.54 -1.91; Mo 0.44 3.01 -2.35; Mo 0.43 -1.22 -3.65; Mo -0.50 1.32 -4.18; Mo -2.28 3.03 -2.34"}, "saddle of the descent by exchange": {"energy_over_the_terrace_site_eV": 1.147, "nearest_neighbours_A": "1 Mo at 2.32, 1 Mo at 2.43, 1 Mo at 2.45, 1 Mo at 2.71", "distance_beyond_the_edge's_row_A": -0.86, "height_over_the_edge's_row_A": 1.13, "most_displaced_atom_of_the_slab": "Mo, by 1.07 Å, with its neighbours 1 Co at 2.32, 1 Mo at 2.33, 1 Mo at 2.62 Å", "adatom's_Bader_charge_e": -0.38, "adatom's_Hirshfeld_moment_muB": 1.64, "cell's_moment_muB": 2.68, "change_in_the_work_function_eV": 0.0, "adatom's_rough_share_of_the_motion_along_the_path": 0.37, "atoms_around_the_adatom_A": "Co 0.00 0.00 0.00; Mo -0.36 -2.12 -0.87; Mo 1.41 1.48 -1.32; Mo -1.40 1.50 -1.34; Mo 2.34 -1.00 -0.93; Mo 0.39 -0.35 -3.10; Mo -3.08 -1.05 -0.97; Mo -2.29 -0.30 -3.16; Mo 1.42 -2.82 -2.66"}, "site at the step's foot": {"energy_over_the_terrace_site_eV": -0.547, "nearest_neighbours_A": "1 Mo at 2.41, 1 Mo at 2.59, 1 Mo at 2.65, 1 Mo at 2.72", "distance_beyond_the_edge's_row_A": 2.49, "height_over_the_edge's_row_A": -0.17, "most_displaced_atom_of_the_slab": "Mo, by 0.08 Å", "adatom's_Bader_charge_e": -0.25, "adatom's_Hirshfeld_moment_muB": 1.99, "cell's_moment_muB": 0.97, "change_in_the_work_function_eV": -0.01, "atoms_around_the_adatom_A": "Co 0.00 0.00 0.00; Mo 1.01 0.71 -2.07; Mo -0.85 -1.84 -1.61; Mo -0.86 2.50 -0.27; Mo -1.76 0.68 -1.96; Mo 1.86 -1.78 -1.59; Mo 1.85 2.42 -0.29; Mo 0.02 -0.98 -3.97; Mo 0.01 3.23 -2.52"}, "saddle along the step's foot": {"energy_over_the_terrace_site_eV": -0.133, "nearest_neighbours_A": "1 Mo at 2.42, 1 Mo at 2.56, 1 Mo at 2.61", "distance_beyond_the_edge's_row_A": 2.57, "height_over_the_edge's_row_A": -0.03, "most_displaced_atom_of_the_slab": "Mo, by 0.06 Å", "adatom's_Bader_charge_e": -0.14, "adatom's_Hirshfeld_moment_muB": 2.0, "cell's_moment_muB": 0.81, "change_in_the_work_function_eV": -0.05, "adatom's_rough_share_of_the_motion_along_the_path": 0.97, "atoms_around_the_adatom_A": "Co 0.00 0.00 0.00; Mo -0.62 0.76 -2.21; Mo 0.35 -1.79 -1.79; Mo 0.36 2.54 -0.45; Mo 2.13 0.73 -2.13; Mo -2.36 -1.74 -1.75; Mo -2.36 2.49 -0.45; Mo 3.06 -1.75 -1.77; Mo 3.02 2.53 -0.43; Mo -3.32 0.74 -2.16"}}, "clean_surface": {"work_function_eV": {"r²SCAN+rVV10": 4.47, "PBEsol": 4.47, "RPBE": 4.2}, "largest_Hirshfeld_moment_of_an_atom_muB": {"r²SCAN+rVV10": 0.27, "PBEsol": 0.0, "RPBE": 0.0}}, "free_atom": {"moment_muB": {"r²SCAN+rVV10": 3.0, "PBEsol": 3.0, "RPBE": 3.0}}, "notes_on_the_results": {"doubts": ["The search in r²SCAN+rVV10 ended with a site or path that DFT hadn't converged and that might change a barrier.", "The methods give the adatom unlike spins at its lowest site, with 2.0 μB in r²SCAN+rVV10, 0.8 μB in PBEsol and 1.4 μB in RPBE.", "The clean slab is magnetic in r²SCAN+rVV10 (up to 0.27 μB on an atom), but not in PBEsol and RPBE. That magnetism may be an error of the functional, which its values then carry."]}, "run_times": ["r²SCAN+rVV10 relaxation of a bulk metal in the DFT code (1 atoms): 9 s on 8 vCPUs (AMD EPYC).", "r²SCAN+rVV10 relaxation of a clean slab (80 atoms): 1,062 s on 16 vCPUs (AMD EPYC).", "search for sites and paths on the learned potential PET-OMat-S v1.0.0 (81 atoms): 177 s on 8 vCPUs (AMD EPYC).", "r²SCAN+rVV10 single points that steer the search in the DFT code, 9 runs (81 atoms): 933 to 3,437 s each on 16 vCPUs (AMD EPYC 9755, Intel Xeon).", "search for sites and paths on the learned potential PET-OMat-S v1.0.0, corrected to the DFT points so far, 9 runs (81 atoms): 172 to 870 s each on 8 vCPUs (AMD EPYC, Intel Xeon).", "r²SCAN+rVV10 points that settle a minimum, and its search for lower states, in the DFT code, 3 runs (81 atoms): 2,002 to 2,931 s each on 16 vCPUs (Intel Xeon, Intel Xeon 6975P-C).", "r²SCAN+rVV10 points that settle a saddle, and its search for lower states, in the DFT code, 5 runs (81 atoms): 91 to 398 s each on one H100.", "r²SCAN+rVV10 single points that steer the search in the DFT code (81 atoms): 32 s on one H100.", "r²SCAN+rVV10 single point of a clean slab, with the search for lower states, in the DFT code (80 atoms): 7,471 s on 16 vCPUs (Intel Xeon Platinum 8175M).", "r²SCAN+rVV10 states of a free atom in the DFT code (1 atoms): 152 s on 8 vCPUs (AMD EPYC).", "r²SCAN+rVV10 single points for the adatom's vibrations in the DFT code, 3 runs (81 atoms): 1,723 to 2,001 s each on 16 vCPUs (AMD EPYC, Intel Xeon).", "r²SCAN+rVV10 single points for the adatom's vibrations in the DFT code, 4 runs (81 atoms): 72 to 86 s each on one H100.", "PBEsol relaxation of a bulk metal in the DFT code (1 atoms): 7 s on 8 vCPUs (AMD EPYC).", "PBEsol relaxation of a clean slab, 2 runs (80 atoms): 63 to 334 s each on 16 vCPUs (AMD EPYC).", "PBEsol single point of a clean slab, with the search for lower states, in the DFT code (80 atoms): 290 s on 16 vCPUs (AMD EPYC).", "PBEsol states of a free atom in the DFT code (1 atoms): 26 s on 8 vCPUs (AMD EPYC).", "PBEsol points that settle a minimum, and its search for lower states, in the DFT code, 3 runs (81 atoms): 494 to 2,478 s each on 16 vCPUs (AMD EPYC, Intel Xeon).", "PBEsol points that settle a saddle, and its search for lower states, in the DFT code, 5 runs (81 atoms): 41 to 193 s each on one H100.", "RPBE relaxation of a bulk metal in the DFT code (1 atoms): 7 s on 8 vCPUs (AMD EPYC).", "RPBE relaxation of a clean slab, 2 runs (80 atoms): 54 to 359 s each on 16 vCPUs (AMD EPYC).", "RPBE single point of a clean slab, with the search for lower states, in the DFT code (80 atoms): 329 s on 16 vCPUs (AMD EPYC).", "RPBE states of a free atom in the DFT code (1 atoms): 30 s on 8 vCPUs (AMD EPYC).", "RPBE points that settle a minimum, and its search for lower states, in the DFT code, 3 runs (81 atoms): 410 to 1,842 s each on 16 vCPUs (AMD EPYC, Intel Xeon).", "RPBE points that settle a saddle, and its search for lower states, in the DFT code, 6 runs (81 atoms): 40 to 190 s each on one H100.", "RPBE single points that steer the search in the DFT code, 4 runs (81 atoms): 12 to 18 s each on one H100."]}